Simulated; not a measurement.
{"material": "amorphous HfAl₂O₅", "defect": "Ir in place of Al", "method": "These results are calculated by density functional theory, in the hybrid HSE06 unless a key names another functional. The film is modelled by 6 periodic cells, with no surface, which were chosen from 8 for a low energy and a wide gap. First the learned potential PET-MAD-S 1.6 quenched them from the melt at about 70 K/ps, with springs to keep hot anions from pairing. r²SCAN then aged each by keeping whichever of over 100 local disturbances lowered it, and r²SCAN+rVV10 relaxed it to zero stress. Plain r²SCAN then relaxed its atoms once more. Each site is a random Al atom of a cell. The film only relaxes about the defect, and isn't melted or annealed with it, so an impurity that was there during growth may be bonded otherwise. Our plane-wave PAW DFT code relaxed each charge at fixed volume and spin, first in r²SCAN (500 eV) from distorted starts and from the neighbouring charges' structures, and then in HSE06 (450 eV) from the best of those, at the k-point (¼, ¼, ¼), with Γ too for the band edges. Spin–orbit coupling and zero-point motion are left out. Charged cells have Kumagai and Oba's correction, and vertical levels that of Gake et al., both in our own code, with the film's dielectric constants from perturbation theory in r²SCAN, at Γ in one to three of its cells.", "known_error": "In our tests, mostly on vacancies, H and main-group guests in oxides and nitrides, a site's thermodynamic level in HSE06 moved by 0.05 eV in VASP at the same structures (root mean square), by 0.2 in a cell four times as large, and by 0.2 with 60% more starts, which moved a mean of six sites by 0.1. Most hardly moved, and a few by 1 eV or more. Those starts moved HSE06's vertical levels by 0.4 eV, and formation energies in both HSE06 and r²SCAN by 0.2, apart from two sites in Si₃N₄. Where we compared them, HSE06's gaps of such cells lay from about 1.5 eV under measured ones (SiO₂ and AlN) to about 1 over (Nb₂O₅), so whether a level near an edge is in a real film's gap isn't settled.", "check_against_measurements": "In HSE06, eleven vertical levels in amorphous oxides were 0.9 eV from measured absorption, photoemission and detrapping energies (root mean square), which misses our bar of 0.6, though an absorption also has the attraction that these leave out. The error in a change was 1.2 eV, against 2.1 for predicting none. HSE06's thermodynamic levels in two silicate glasses failed against redox potentials in melts: under 80% of pairs were in order, and changes were worse than predicting none. A melt compensates each charge and these cells don't, and the errors follow the defect's charge, by about 1 eV for each unit.", "definitions": "A level is the Fermi level at which two relaxed charges are equal in energy, whatever barrier lies between them. A vertical level keeps the atoms of its first charge, and has no attraction between electron and hole. Each method's edges are its own highest filled and lowest empty levels of the same cell with nothing added. They can be tail states, and they and the film's own traps can lie on the miscoordinated atoms that a fast quench leaves. U is the level at which a charge gains an electron less that at which it loses one. It is given only at sites where every carrier is on or beside the defect, and the spin on the Ir changes in both steps with no bond between anions made or broken, so its mean needn't be the difference of the mean levels. A carrier counts as spread if under about half of it lies in a sphere of 15 atoms' volume. So small a cell can't hold a shallow, hydrogen-like state. A state with no unpaired electron is spin-restricted. Each method has its own state of each charge, which is the lowest that it found, except that one with a spread carrier has to be 0.7 eV lower to count, and one with a carrier trapped elsewhere 0.5 eV. Charges that weren't tried can be lower, as the film itself can trap further carriers. A bond is any contact within 0.45 Å of the covalent radii's sum that no third atom bridges at over 80°. Formation energies have the Fermi level at the method's own valence edge, and exchange atoms with fcc Ir and fcc Al. They leave out what the glass itself gained, where undoing the defect shows a gain. If the Ir held all the change, its formal valence would be the charge plus 3.", "charges_tried": ["+2", "+1", "0", "−1", "−2"], "sites": 6, "levels": [{"charges": "+2/+1", "above_valence_edge_in_hse06_ev": {"mean": 1.33, "standard_deviation": 0.29, "sites": 6}, "below_conduction_edge_in_hse06_ev": {"mean": 4.4, "standard_deviation": 0.25, "sites": 6}, "above_valence_edge_by_site_in_hse06_ev": [1.68, 1.27, 1.31, 0.83, 1.42, 1.5], "above_valence_edge_in_r2scan_ev": {"mean": 0.69, "standard_deviation": 0.3, "sites": 6}}, {"charges": "+1/0", "above_valence_edge_in_hse06_ev": {"mean": 2.17, "standard_deviation": 0.23, "sites": 6}, "below_conduction_edge_in_hse06_ev": {"mean": 3.56, "standard_deviation": 0.13, "sites": 6}, "above_valence_edge_by_site_in_hse06_ev": [2.31, 2.43, 2.35, 1.87, 2.05, 1.99], "above_valence_edge_in_r2scan_ev": {"mean": 1.46, "standard_deviation": 0.19, "sites": 6}}, {"charges": "0/−1", "above_valence_edge_in_hse06_ev": {"mean": 3.44, "standard_deviation": 0.56, "sites": 6}, "below_conduction_edge_in_hse06_ev": {"mean": 2.29, "standard_deviation": 0.5, "sites": 6}, "above_valence_edge_by_site_in_hse06_ev": [3.37, 3.52, 4.33, 2.88, 3.73, 2.83], "above_valence_edge_in_r2scan_ev": {"mean": 2.54, "standard_deviation": 0.54, "sites": 6}}, {"charges": "−1/−2", "above_valence_edge_in_hse06_ev": {"mean": 3.83, "standard_deviation": 0.35, "sites": 6}, "below_conduction_edge_in_hse06_ev": {"mean": 1.9, "standard_deviation": 0.39, "sites": 6}, "above_valence_edge_by_site_in_hse06_ev": [3.41, 4.05, 3.78, 3.72, 4.4, 3.62], "above_valence_edge_in_r2scan_ev": {"mean": 2.95, "standard_deviation": 0.35, "sites": 6}}, {"charges": "0/−2", "above_valence_edge_in_hse06_ev": {"mean": 3.64, "standard_deviation": 0.38, "sites": 6}, "below_conduction_edge_in_hse06_ev": {"mean": 2.09, "standard_deviation": 0.36, "sites": 6}, "above_valence_edge_by_site_in_hse06_ev": [3.39, 3.79, 4.05, 3.3, 4.07, 3.23], "above_valence_edge_in_r2scan_ev": {"mean": 2.74, "standard_deviation": 0.38, "sites": 6}}], "vertical_levels": [{"from_charge": "+2", "to_charge": "+1", "above_valence_edge_in_hse06_ev": {"mean": 2.64, "standard_deviation": 0.3, "sites": 6}, "below_conduction_edge_in_hse06_ev": {"mean": 3.09, "standard_deviation": 0.38, "sites": 6}, "above_valence_edge_by_site_in_hse06_ev": [2.72, 2.32, 2.42, 2.43, 3.03, 2.95]}, {"from_charge": "+1", "to_charge": "+2", "above_valence_edge_in_hse06_ev": {"mean": 0.2, "standard_deviation": 0.36, "sites": 6}, "below_conduction_edge_in_hse06_ev": {"mean": 5.53, "standard_deviation": 0.24, "sites": 6}, "above_valence_edge_by_site_in_hse06_ev": [0.67, 0.31, 0.29, -0.44, 0.26, 0.12], "notes_on_hse06": ["At 1 of the 6 sites it lies within the valence band."]}, {"from_charge": "+1", "to_charge": "0", "above_valence_edge_in_hse06_ev": {"mean": 3.32, "standard_deviation": 0.25, "sites": 6}, "below_conduction_edge_in_hse06_ev": {"mean": 2.41, "standard_deviation": 0.08, "sites": 6}, "above_valence_edge_by_site_in_hse06_ev": [3.69, 3.46, 3.38, 3.15, 3.26, 2.99]}, {"from_charge": "0", "to_charge": "+1", "above_valence_edge_in_hse06_ev": {"mean": 1.04, "standard_deviation": 0.2, "sites": 6}, "below_conduction_edge_in_hse06_ev": {"mean": 4.69, "standard_deviation": 0.19, "sites": 6}, "above_valence_edge_by_site_in_hse06_ev": [1.14, 1.1, 1.32, 0.74, 0.92, 1.02]}, {"from_charge": "0", "to_charge": "−1", "above_valence_edge_in_hse06_ev": {"mean": 5.59, "standard_deviation": 0.78, "sites": 4}, "below_conduction_edge_in_hse06_ev": {"mean": 0.2, "standard_deviation": 0.61, "sites": 4}, "above_valence_edge_by_site_in_hse06_ev": [6.35, 5.63, null, 4.5, 5.87, null], "notes_on_hse06": ["At 2 of the 6 sites it lies within the conduction band.", "At 2 of the 6 sites there is no value, as a carrier lay away from the defect, the orbital nearest the gap wasn't the defect's, the changed state wasn't found on it, or a calculation failed. The mean leaves such sites out."]}, {"from_charge": "−1", "to_charge": "0", "above_valence_edge_in_hse06_ev": {"mean": 1.79, "standard_deviation": 0.17, "sites": 6}, "below_conduction_edge_in_hse06_ev": {"mean": 3.94, "standard_deviation": 0.22, "sites": 6}, "above_valence_edge_by_site_in_hse06_ev": [1.6, 1.98, 1.88, 1.66, 1.95, 1.64]}, {"from_charge": "−1", "to_charge": "−2", "above_valence_edge_in_hse06_ev": {"mean": 5.21, "standard_deviation": 0.48, "sites": 6}, "below_conduction_edge_in_hse06_ev": {"mean": 0.52, "standard_deviation": 0.51, "sites": 6}, "above_valence_edge_by_site_in_hse06_ev": [4.55, 5.49, 5.58, 4.93, 5.8, 4.91], "notes_on_hse06": ["At 1 of the 6 sites it lies within the conduction band."]}, {"from_charge": "−2", "to_charge": "−1", "above_valence_edge_in_hse06_ev": {"mean": 2.43, "standard_deviation": 0.29, "sites": 6}, "below_conduction_edge_in_hse06_ev": {"mean": 3.3, "standard_deviation": 0.24, "sites": 6}, "above_valence_edge_by_site_in_hse06_ev": [2.36, 2.75, 2.39, 2.24, 2.8, 2.04]}], "u_by_charge_in_hse06_ev": {"+1": {"mean": 0.83, "standard_deviation": 0.28, "sites": 6}, "0": {"mean": 1.28, "standard_deviation": 0.45, "sites": 6}, "−1": {"mean": 0.39, "standard_deviation": 0.54, "sites": 6}}, "states_in_hse06": [{"charge": "+2", "sites_by_where_its_carriers_lie": {"on or beside the defect": 6}, "sites_where_it_is_the_lowest_of_the_charges_tried_somewhere_in_the_gap": 6, "sites_by_unpaired_electrons": {"2": 3, "0": 3}, "sites_by_element_with_most_spin": {"Ir": 3}, "spin_on_the_added_Ir_where_the_state_has_unpaired_electrons": {"mean": 1.16, "standard_deviation": 0.01, "sites": 3}, "bonds_of_the_added_Ir": {"O": {"mean_number": 5.5, "mean_length_angstrom": 1.93}}, "formation_energy_in_r2scan_ev": {"mean": 6.03, "standard_deviation": 0.72, "sites": 6}}, {"charge": "+1", "sites_by_where_its_carriers_lie": {"on or beside the defect": 6}, "sites_where_it_is_the_lowest_of_the_charges_tried_somewhere_in_the_gap": 6, "sites_by_unpaired_electrons": {"1": 6}, "sites_by_element_with_most_spin": {"Ir": 6}, "spin_on_the_added_Ir_where_the_state_has_unpaired_electrons": {"mean": 0.66, "standard_deviation": 0.02, "sites": 6}, "bonds_of_the_added_Ir": {"O": {"mean_number": 5.8, "mean_length_angstrom": 2.0}}, "formation_energy_in_r2scan_ev": {"mean": 6.73, "standard_deviation": 0.45, "sites": 6}}, {"charge": "0", "sites_by_where_its_carriers_lie": {"on or beside the defect": 6}, "sites_where_it_is_the_lowest_of_the_charges_tried_somewhere_in_the_gap": 6, "sites_by_unpaired_electrons": {"0": 6}, "bonds_of_the_added_Ir": {"O": {"mean_number": 5.8, "mean_length_angstrom": 2.05}}, "formation_energy_in_r2scan_ev": {"mean": 8.19, "standard_deviation": 0.3, "sites": 6}}, {"charge": "−1", "sites_by_where_its_carriers_lie": {"on or beside the defect": 6}, "sites_where_it_is_the_lowest_of_the_charges_tried_somewhere_in_the_gap": 5, "sites_by_unpaired_electrons": {"1": 6}, "sites_by_element_with_most_spin": {"Ir": 6}, "spin_on_the_added_Ir_where_the_state_has_unpaired_electrons": {"mean": 0.74, "standard_deviation": 0.02, "sites": 6}, "bonds_of_the_added_Ir": {"O": {"mean_number": 4.8, "mean_length_angstrom": 2.06}, "Hf": {"mean_number": 0.2, "mean_length_angstrom": 2.68}}, "formation_energy_in_r2scan_ev": {"mean": 10.73, "standard_deviation": 0.49, "sites": 6}}, {"charge": "−2", "sites_by_where_its_carriers_lie": {"on or beside the defect": 6}, "sites_where_it_is_the_lowest_of_the_charges_tried_somewhere_in_the_gap": 6, "sites_by_unpaired_electrons": {"0": 6}, "bonds_of_the_added_Ir": {"O": {"mean_number": 4.3, "mean_length_angstrom": 2.08}, "Hf": {"mean_number": 0.3, "mean_length_angstrom": 3.02}, "Al": {"mean_number": 0.2, "mean_length_angstrom": 2.42}}, "formation_energy_in_r2scan_ev": {"mean": 13.68, "standard_deviation": 0.76, "sites": 6}}], "film": {"cells": 6, "atoms_in_a_cell": {"Al": 28, "Hf": 14, "O": 70}, "atoms_of_all_its_cells_by_number_of_bonds_in_r2scan": {"Al": {"4": 67, "5": 84, "6": 17}, "Hf": {"5": 4, "6": 35, "7": 39, "8": 6}, "O": {"2": 12, "3": 315, "4": 93}}, "density_in_r2scan_rvv10_g_per_cm3": 5.79, "static_dielectric_constant_in_r2scan": 13.41, "electronic_dielectric_constant_in_r2scan": 3.41, "gap_in_hse06_ev": 5.73, "gap_in_r2scan_ev": 4.59, "cells_found_to_trap_one_hole_stably_with_nothing_added_in_hse06": "6 of 6", "level_of_that_hole_above_valence_edge_in_hse06_ev": {"mean": 0.83, "standard_deviation": 0.22, "sites": 6}, "cells_found_to_trap_one_electron_stably_with_nothing_added_in_hse06": "6 of 6", "level_of_that_electron_above_valence_edge_in_hse06_ev": {"mean": 5.22, "standard_deviation": 0.3, "sites": 6}}, "run_times": ["a batch of r²SCAN relaxations in our DFT code, 159 runs (112 atoms): 14 to 866 s each on 16 vCPUs (AMD EPYC, Intel Xeon).", "a batch of r²SCAN single points in our DFT code, 6 runs (112 atoms): 10 to 14 s each on 16 vCPUs (AMD EPYC).", "a batch of HSE06 relaxations in our DFT code, 48 runs (112 atoms): 97 to 1,331 s each on 16 vCPUs (AMD EPYC, Intel Xeon).", "a batch of HSE06 single points in our DFT code, 12 runs (112 atoms): 27 to 1,900 s each on 16 vCPUs (AMD EPYC)."]}